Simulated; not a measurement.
{"material": "amorphous B₇₉H₂₁ at 2.134 g/cm³", "family": "covalent amorphous films", "design": {"base": "B", "second": "H", "second_percent": 21, "third": null, "third_percent": 0, "fourth": null, "fourth_percent": 0, "packing": 97}, "nominal_atomic_percent": {"B": 79.0, "H": 21.0}, "method": "One cell of this glass, which learned potentials quenched from the melt and DFT then relaxed. One cell's values scatter about the glass's. Springs hindered gas molecules from forming while it was hot, and where there is Si they also hinder any O from bonding to C or H. The density is an input. So fast a quench leaves far more dangling bonds than a real film has, and the composition may really crystallise or unmix. VASP then calculated the cells in r²SCAN+rVV10 at one k-point, without spin. A cell counts as relaxed if no force is over 0.15 eV/Å. A learned potential proposes how the ions follow a strain or a field, and directions in which it slides are pinned. That can leave one cell's modulus a fifth too high. The moduli are Voigt's averages, an upper bound. Neighbours are counted within 0.4 Å of the sum of their covalent radii but not across four-membered rings, and their means are over the atoms other than hydrogen. The mean bond length averages each kind of bond's median, and leaves out bonds to hydrogen. The formation energy is from the elements' crystals and molecules, whose runs had their own cutoff and k-meshes, with no correction. The electrons' responses are plain r²SCAN's. The spectrum is of independent electrons on a finer mesh, with the empty bands raised by HSE06's shift. The index is at 633 nm, from ε∞ in a finite field, with that spectrum's dispersion. A defect's absorption can pull a cell's index below √ε∞.", "check_against_measurements": {"summary": "Against measurements on deposited films, at their measured densities, this method's mean error, and its root-mean-square error in a change, were: Young's modulus 15% high and 31% (9 cases, and 4 with no value); index 31% high and 76% (10 cases, and 7 with no value); dielectric constant κ 4% low and 23% (13 cases, and 1 with no value). Over amorphous materials of all sorts, they were 1% high and 2% for 50 bond lengths, and 1% high and 13% for 53 coordination numbers. The index did no better than predicting no change. No formation energy or thermal conductivity was compared.", "properties": {"Young's modulus": {"bar": "missed, with an error in a change of 31%, against a bar of 22% and 143% for predicting no change", "least_change_taken_as_resolved": "37%"}, "dielectric constant κ": {"bar": "missed, with an error in a change of 23%, against a bar of 15% and 40% for predicting no change", "least_change_taken_as_resolved": "27%"}, "mean bond length": {"bar": "missed, with an error in a change of 2.7% among films, against a bar of 2% and 22% for predicting no change", "least_change_taken_as_resolved": "4%"}, "mean coordination number": {"bar": "missed, with an error in a change of 13% (15% among films), against a bar of 10% and 69% for predicting no change", "least_change_taken_as_resolved": "17%"}}, "failed": {"refractive index": "an error in a change of 76%, against a bar of 3.5% and 18% for predicting no change"}}, "caution": "Some of these results are doubtful; see the notes after them.", "atoms_in_the_cell": {"B": 93, "H": 25}, "density_g_per_cm3": 2.134, "youngs_modulus_gpa": 261.837, "mean_coordination": 6.269, "mean_bond_length_angstrom": 1.763, "formation_energy_ev_per_atom": 0.161, "pressure_gpa": 10.593, "bulk_modulus_gpa": 148.417, "shear_modulus_gpa": 108.559, "hse06_gap_between_levels_at_gamma_ev": 0.603, "failures": ["It gave no response to a field. Its ε∞ was very uneven or far too large, as a level in the gap can make it, and is left out."], "structure_from_the_learned_potential": {"cubic_cell_side_angstrom": 9.29, "positions_angstrom": {"B": [[2.908, 7.306, 6.186], [4.554, 0.72, 7.227], [1.425, 6.818, 1.183], [1.764, 8.36, 0.243], [9.165, 7.629, 6.545], [8.479, 5.249, 8.096], [0.719, 8.309, 1.585], [9.284, 6.726, 8.009], [7.612, 5.552, 5.238], [2.187, 3.628, 0.038], [2.307, 3.993, 3.63], [3.129, 2.251, 9.165], [2.148, 8.103, 7.698], [2.556, 7.973, 1.905], [9.288, 8.492, 3.088], [7.291, 6.855, 1.231], [1.513, 0.542, 7.235], [6.061, 6.775, 7.85], [7.742, 2.371, 0.437], [2.778, 8.368, 3.62], [2.075, 1.95, 6.329], [1.595, 2.257, 1.043], [0.141, 0.678, 8.137], [7.121, 5.111, 3.596], [8.582, 8.445, 8.058], [6.025, 0.784, 8.05], [8.825, 5.604, 3.741], [2.856, 2.4, 3.681], [0.475, 7.08, 3.992], [7.671, 8.338, 5.667], [9.123, 5.784, 6.482], [5.607, 7.329, 2.021], [6.912, 2.218, 8.184], [8.62, 2.162, 8.198], [4.586, 8.511, 9.141], [2.991, 1.431, 4.966], [8.035, 5.636, 2.181], [6.805, 7.018, 5.025], [5.433, 0.633, 3.936], [3.122, 4.715, 0.932], [4.147, 2.124, 2.525], [3.802, 2.131, 6.355], [4.688, 2.321, 0.85], [7.13, 0.37, 4.213], [3.022, 6.526, 7.767], [6.291, 5.782, 2.241], [1.218, 8.719, 4.338], [1.339, 8.345, 6.156], [7.586, 6.537, 8.841], [7.827, 0.749, 5.652], [1.342, 2.74, 2.86], [1.592, 9.238, 2.781], [6.24, 8.488, 3.254], [1.169, 0.718, 5.517], [6.112, 7.725, 6.404], [3.745, 7.469, 4.672], [6.785, 5.255, 8.015], [6.364, 1.584, 5.04], [6.176, 1.597, 0.332], [4.562, 6.9, 8.574], [2.221, 1.402, 2.46], [7.863, 0.023, 2.8], [7.73, 0.846, 7.309], [4.682, 0.937, 5.491], [7.86, 0.836, 1.322], [3.227, 6.125, 0.083], [7.652, 8.219, 0.197], [2.968, 6.289, 1.766], [6.101, 9.15, 0.153], [4.183, 7.382, 1.084], [3.972, 9.179, 4.46], [1.694, 4.035, 1.742], [1.555, 6.828, 8.72], [8.515, 6.937, 5.126], [4.018, 3.651, 3.427], [9.238, 9.118, 0.293], [2.019, 7.25, 4.721], [3.219, 4.88, 2.557], [5.8, 6.765, 3.639], [7.684, 4.689, 6.652], [3.013, 1.497, 7.718], [3.065, 9.287, 8.447], [6.845, 8.515, 7.946], [0.058, 6.84, 2.314], [4.571, 8.424, 6.024], [0.06, 1.564, 0.381], [3.345, 9.004, 0.812], [6.189, 5.79, 6.365], [3.854, 8.096, 7.565], [4.533, 3.959, 1.694], [4.026, 3.683, 9.262], [3.34, 1.304, 1.247], [6.814, 8.537, 1.632]], "H": [[1.47, 2.972, 6.33], [4.558, 4.067, 8.3], [0.193, 4.67, 3.978], [9.206, 2.937, 7.549], [4.791, 3.88, 4.286], [8.358, 4.708, 1.539], [2.951, 5.861, 6.712], [6.789, 3.981, 3.646], [6.164, 4.569, 8.718], [0.751, 4.699, 1.565], [4.284, 3.213, 6.403], [7.752, 3.581, 6.302], [5.646, 4.758, 1.661], [0.825, 5.246, 6.119], [9.182, 1.182, 5.363], [4.549, 6.545, 4.13], [1.562, 4.028, 8.42], [6.344, 3.006, 7.537], [6.367, 2.753, 5.022], [5.184, 1.468, 2.946], [5.185, 5.254, 6.02], [0.242, 2.554, 3.274], [1.893, 4.547, 4.585], [9.066, 4.502, 8.776], [7.724, 3.369, 1.06]]}}, "structure_relaxed_by_dft": {"cubic_cell_side_angstrom": 9.29, "positions_angstrom": {"B": [[2.899, 7.415, 6.149], [4.527, 0.754, 7.245], [1.421, 6.792, 1.187], [1.749, 8.354, 0.247], [9.213, 7.566, 6.579], [8.489, 5.192, 8.102], [0.718, 8.319, 1.591], [0.015, 6.664, 8.041], [7.573, 5.543, 5.199], [2.165, 3.664, 0.062], [2.288, 4.012, 3.642], [3.115, 2.293, 9.17], [2.112, 8.063, 7.655], [2.541, 7.969, 1.869], [9.267, 8.492, 3.082], [7.339, 6.872, 1.289], [1.525, 0.58, 7.225], [6.013, 6.695, 7.873], [7.71, 2.361, 0.416], [2.791, 8.37, 3.592], [2.069, 1.985, 6.342], [1.544, 2.281, 1.049], [0.14, 0.674, 8.109], [7.316, 4.882, 3.565], [8.578, 8.399, 7.999], [6.015, 0.779, 8.01], [8.876, 5.618, 3.739], [2.848, 2.428, 3.702], [0.469, 7.077, 3.999], [7.742, 8.336, 5.782], [9.106, 5.766, 6.48], [5.618, 7.368, 2.051], [6.884, 2.232, 8.145], [8.592, 2.164, 8.169], [4.585, 8.473, 9.133], [2.982, 1.445, 4.976], [8.059, 5.592, 2.175], [6.813, 7.102, 5.044], [5.428, 0.752, 3.936], [3.085, 4.738, 0.97], [4.126, 2.158, 2.517], [3.794, 2.147, 6.348], [4.673, 2.318, 0.837], [7.122, 0.669, 4.037], [3.003, 6.428, 7.732], [6.324, 5.802, 2.36], [1.23, 8.735, 4.354], [1.343, 8.37, 6.151], [7.606, 6.428, 8.896], [7.859, 0.723, 5.575], [1.328, 2.757, 2.879], [1.571, 9.247, 2.799], [6.196, 8.593, 3.22], [1.263, 0.708, 5.514], [6.037, 7.652, 6.461], [3.782, 7.482, 4.627], [6.793, 5.212, 8.057], [6.347, 1.628, 5.141], [6.141, 1.575, 0.29], [4.53, 6.853, 8.573], [2.197, 1.418, 2.451], [7.859, 0.038, 2.784], [7.687, 0.893, 7.233], [4.67, 0.933, 5.502], [7.79, 0.765, 1.211], [3.169, 6.118, 0.072], [7.651, 8.156, 0.15], [3.009, 6.304, 1.776], [6.072, 9.111, 0.091], [4.208, 7.35, 1.089], [3.973, 9.218, 4.416], [1.675, 4.072, 1.774], [1.549, 6.803, 8.721], [8.504, 6.927, 5.139], [4.018, 3.667, 3.444], [9.236, 9.083, 0.241], [2.058, 7.23, 4.674], [3.241, 4.911, 2.59], [5.766, 6.887, 3.681], [7.655, 4.695, 6.624], [2.99, 1.506, 7.73], [3.082, 9.235, 8.365], [6.87, 8.527, 7.862], [0.009, 6.873, 2.283], [4.547, 8.407, 5.986], [0.049, 1.554, 0.362], [3.341, 9.005, 0.769], [6.177, 5.789, 6.35], [3.842, 8.011, 7.512], [4.505, 3.968, 1.72], [4.02, 3.721, 9.274], [3.336, 1.293, 1.249], [6.861, 8.53, 1.622]], "H": [[1.459, 3.004, 6.33], [4.526, 4.135, 8.306], [0.276, 4.716, 4.025], [9.186, 2.95, 7.527], [4.84, 3.872, 4.27], [8.352, 4.728, 1.439], [2.915, 5.535, 6.93], [7.114, 3.715, 3.456], [6.2, 4.539, 8.81], [0.767, 4.787, 1.636], [4.264, 3.231, 6.403], [7.752, 3.572, 6.308], [5.635, 4.796, 1.725], [0.81, 5.22, 6.122], [9.164, 1.147, 5.344], [4.559, 6.497, 4.149], [1.563, 4.041, 8.414], [6.314, 3.053, 7.537], [6.334, 2.804, 5.155], [5.217, 1.596, 2.964], [5.165, 5.259, 6.005], [0.243, 2.591, 3.34], [1.916, 4.587, 4.604], [9.05, 4.428, 8.788], [7.668, 3.333, 1.078]]}}, "notes_on_the_results": {"known_limit": "A later test found that the cells of amorphous B₇₉H₂₁ at 2.134 g/cm³ (a packing of 97) have partly unmixed. On average, B is 98% of the atoms in a cell's richer half and 60% in the other, where a random mix would give about 85% and 73%. The means over the cells may therefore depend on their size, and needn't be a uniform film's. "}, "run_times": ["melt and quenches on learned NEPs in LAMMPS, and an anneal on PET-MAD-S 1.6, 6 runs (116 to 118 atoms): 4,624 to 6,847 s each on 4 vCPUs (AMD EPYC, Intel Xeon).", "r²SCAN+rVV10 relaxation in VASP, 6 runs (116 to 118 atoms): 269 to 852 s each on 16 vCPUs (AMD EPYC, Intel Xeon).", "r²SCAN response to a field in VASP, with no result: 1,849 s on 16 vCPUs (AMD EPYC).", "r²SCAN+rVV10 elastic constants in VASP, with no result, 2 runs: 360 to 1,024 s each on 16 vCPUs (AMD EPYC, Intel Xeon).", "HSE06 levels in VASP, 4 runs (116 to 118 atoms): 44 to 57 s each on 16 vCPUs (AMD EPYC, Intel Xeon).", "r²SCAN optical spectrum in VASP, 4 runs (116 to 118 atoms): 133 to 246 s each on 16 vCPUs (AMD EPYC).", "r²SCAN response to a field in VASP, 3 runs (116 to 118 atoms): 540 to 994 s each on 16 vCPUs (AMD EPYC).", "r²SCAN+rVV10 force constants in VASP, 3 runs (116 to 118 atoms): 345 to 720 s each on 16 vCPUs (AMD EPYC, Intel Xeon).", "r²SCAN+rVV10 elastic constants in VASP, 4 runs (116 to 118 atoms): 666 to 948 s each on 16 vCPUs (AMD EPYC)."]}